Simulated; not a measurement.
{"formula": "Dy3InN", "space_group": "Pm-3m", "property": "shifts of the vibrations at Γ with pressure", "method": {"name": "harmonic modes at Γ, from force constants by perturbation theory in r²SCAN, in cells with 2% less and more volume, with the shape and atoms relaxed", "program": "Our DFT code, with our own scripts for the modes and their slopes", "known_error": "In our only test on a metal, Sb, the slope was nearly twice the measured one, while in 14 insulators without moments, half of 62 measured slopes, all under 10 cm⁻¹ per GPa, were met within 0.4."}, "notes": ["A Grüneisen parameter is −d ln ν/d ln V, and a slope is that times the frequency over the bulk modulus, both at zero pressure and 0 K.", "In our tests, two codes' Grüneisen parameters differed by up to 0.15 for lines above 170 cm⁻¹, and mostly by up to 0.4 for those from 90 to 150, and none under 90 was compared. For a line near 90 cm⁻¹ that pressure softens fast, they were −5.9 and −4.4.", "In our tests on 20 non-magnetic metals in r²SCAN, 1.5 times the k-points along each axis changed the highest line's Grüneisen parameter by 3% or less in 18, and by 10 and 14% in the other two.", "The k-points can move a metal's low modes far: in our tests a denser mesh raised one by half in one metal, and made a large imaginary one real in another.", "Our tests of these vibrations against measurement had no crystal with a partly filled 4f shell in the core.", "The remaining notes are on the crystal's structure and ground state.", "Dy is calculated as trivalent, with its 4f electrons held in the core, so their moment and levels are left out. Its PAW file is pslibrary's, regenerated with an added f projector that was set by agreement with VASP."], "caution": "Some of these results are doubtful; see the notes after them.", "values": {"highest_mode_slope_cm-1_per_GPa": 8.0, "highest_mode_gruneisen_parameter": 1.87, "least_gruneisen_parameter_of_modes_from_50_cm-1": 0.7, "modes": [{"frequency_cm-1": 107, "symmetry": "T1u", "allowed_in": "infrared", "gruneisen_parameter": 1.9, "slope_cm-1_per_GPa": 2.2, "kinetic_energy_and_motion": "In 81%, Dy 19%"}, {"frequency_cm-1": 108, "symmetry": "T2u", "allowed_in": "neither Raman nor infrared", "gruneisen_parameter": 0.7, "slope_cm-1_per_GPa": 0.7, "kinetic_energy_and_motion": "Dy 100%"}, {"frequency_cm-1": 154, "symmetry": "T1u", "allowed_in": "infrared", "gruneisen_parameter": 1.2, "slope_cm-1_per_GPa": 2.0, "kinetic_energy_and_motion": "Dy 99%"}, {"frequency_cm-1": 407, "symmetry": "T1u", "allowed_in": "infrared", "gruneisen_parameter": 1.87, "slope_cm-1_per_GPa": 8.0, "kinetic_energy_and_motion": "N 97%; stretches Dy–N"}], "bulk_modulus_GPa": 96}, "structure": {"cell": {"a": 4.791}, "sites": [["Dy", "3c", 0, 0.5, 0.5], ["In", "1a", 0, 0, 0], ["N", "1b", 0.5, 0.5, 0.5]], "relaxed_in": "r²SCAN", "starting_structure": "a measured one from the Crystallography Open Database"}, "ground_state": {"method": "r²SCAN", "program": "our DFT code", "energy_above_hull_meV_per_atom": 0, "magnetic_order_without_4f_moments": "none"}, "notes_on_the_results": {"notes": ["If it's really a metal, free electrons largely hide the infrared lines.", "A separate calculation of its harmonic spectrum, by frozen waves, found no imaginary mode at its own wavevectors."]}, "run_times": {"this_property": ["Our DFT code, r²SCAN relaxation in a fixed cell, 3 runs (5 atoms, 864 k-points, 1 step): 14 to 15 s each on 4 vCPUs (Intel Xeon), summing to 43 s.", "Our DFT code, r²SCAN DFPT Γ-point phonons with their ground state, 3 runs (5 atoms, 864 k-points): 50 to 98 s each on 16 vCPUs, summing to 4.0 min.", "Together these used 68 vCPU-minutes."]}}